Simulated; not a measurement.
{"formula": "NaAuBr4·2H2O", "space_group": "Pnma", "property": "Mössbauer parameters", "of": {"nucleus": "197Au"}, "method": {"name": "r²SCAN+rVV10", "program": "dft", "known_error": "Those of linear gold(I) were 11 to 38% too small, and those of square-planar gold(III) up to 1.9 mm/s off, most of all where the measured one is near zero."}, "notes": ["Spin–orbit coupling is left out, which can move the gradients at and beside Au. In our tests it moved some heavy elements' by next to nothing, and Bi's in Bi₂Se₃ by over half.", "The remaining notes are on the crystal's structure and ground state.", "In our tests on compounds of Rh, Ir, Pd, Pt or Au with oxygen or a halogen, the gap in r²SCAN+rVV10 was typically 30 to 50% narrower than HSE06's, which may itself be too wide."], "structure": {"cell": {"a": 13.219, "b": 7.041, "c": 9.282}, "sites": [["Na", "4c", 0.0111, 0.25, 0.0655], ["Au", "4c", 0.0643, 0.25, 0.5175], ["O", "8d", 0.1149, 0.0008, 0.9687], ["H", "8d", 0.1442, 0.4642, 0.8767], ["H", "8d", 0.172, -0.0419, 0.0258], ["Br", "4c", 0.1741, 0.25, 0.3044], ["Br", "4c", 0.2145, 0.25, 0.6739], ["Br", "4c", 0.412, 0.25, 0.1332], ["Br", "4c", 0.4563, 0.25, 0.7689]], "relaxed_in": "r²SCAN+rVV10", "starting_structure": "a measured one from the Crystallography Open Database"}, "values": {"sites": {"Au": {"isomer_shift_mm_per_s": null, "quadrupole_splitting_mm_per_s": -0.23, "Vzz_1e21_V_per_m2": -2.07, "asymmetry": 0.4, "Vzz_axis": "towards a neighbouring Br"}}}, "ground_state": {"method": "r²SCAN+rVV10", "program": "dft", "energy_above_hull_meV_per_atom": 0, "magnetic_order": "none"}, "notes_on_the_results": {"notes": ["The parameters are for atoms at rest. Velocities are for the γ ray of 77.3 keV. The splitting has the sign of eQVzz, for the ground level's tabulated quadrupole moment Q of +547 mb (Stone, IAEA, INDC(NDS)-0833, 2021).", "At Au the isomer shift comes out as +0.47 mm/s.", "By Löwdin's projections in the DFT code, Au's d orbitals hold 9.36 electrons, and dxy + dx²−y² − (dxz + dyz)/2 − dz² is +0.26, with z along the axis of Vzz. These counts move charge from anions to cations, so they compare only between sites with like neighbours, and to about 0.03 electron. A positive imbalance makes Vzz more positive, but uneven p orbitals, which aren't counted, often outweigh it.", "The isomer shift is against a source in Pt, from the density at the nucleus by a straight line that is fitted to the measured shifts of 12 sites. It misses those by nearly a fifth of their range, so the shift isn't given as a value.", "The remaining notes are on the crystal's structure and ground state.", "Its volume ends 5% smaller than in the measured structure from which it began. The calculation leaves out thermal and zero-point expansion."]}, "run_times": {"this_property": ["r²SCAN+rVV10 single point with electric field gradients (48 atoms, 48 k-points): 49 s on 4 vCPUs (Intel Xeon).", "r²SCAN+rVV10 single point (48 atoms, 48 k-points): 47 s on 16 vCPUs (AMD EPYC).", "Together these used 16 vCPU-minutes."]}}